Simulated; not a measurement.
{"formula": "MgHg2Se3", "space_group": "Imm2", "property": "Bader charges", "method": {"name": "r²SCAN+rVV10, with Bader's analysis of the density", "program": "our DFT code", "known_error": "In our tests on over 100 crystals, our DFT code's and VASP's mean charges of an element differed by 0.01 e in the median, and by about 0.3 e at most, in perchlorates, where our DFT code's match a calculation with all the electrons."}, "notes": ["Sites are numbered by element in the order of the structure's list, and are given only where an element's atoms differ by 0.05 e or more.", "A Bader charge is not an oxidation state: in a salt it's usually smaller, and in an alloy it also counts how the atoms share the space.", "Our own script averages the atoms' charges, and gives any maximum of the density on a bond between two like atoms of a non-metal or metalloid to those atoms.", "The values leave out spin–orbit coupling."], "caution": "The crystal's structure or ground state is in some doubt; see the notes after the results.", "values": {"mean_charges_e": {"Mg": 1.64, "Hg": 0.44, "Se": -0.84}, "charges_of_unlike_sites_e": {"Se1": -1.04, "Se2": -0.74}, "mean_basin_volumes_Å3": {"Mg": 6.9, "Hg": 27.0, "Se": 35.6}}, "structure": {"cell": {"a": 4.312, "b": 12.858, "c": 6.047}, "sites": [["Mg", "2a", 0, 0, 0], ["Hg", "4d", 0, 0.3346, 0.0052], ["Se", "2b", 0, 0.5, 0.271], ["Se", "4d", 0, 0.162, 0.2475]], "relaxed_in": "r²SCAN+rVV10", "starting_structure": "a calculated one from the Alexandria database"}, "ground_state": {"method": "r²SCAN+rVV10", "program": "our DFT code", "energy_above_hull_meV_per_atom": 36, "magnetic_order": "none"}, "notes_on_the_results": {"notes": ["The remaining notes are on the crystal's structure and ground state.", "In r²SCAN+rVV10, a gap as narrow as this crystal's is often half the real one, or less."]}, "run_times": {"this_property": ["Our DFT code, r²SCAN+rVV10 single point with Bader charges (6 atoms, 240 k-points): 25 s on 4 vCPUs (Intel Xeon)."]}}